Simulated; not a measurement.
{"formula": "Y2Rh5ZnGe2", "space_group": "P4/mbm", "property": "optical response and colour of a metal", "method": {"name": "r²SCAN", "program": "dft", "known_error": "In our tests on 21 metals, its reflectance near 633 nm missed the measured one by 4 percentage points in the median, but by 19 to 28 in copper, TiN and AuAl₂, and in an earlier test by 38 in VN."}, "notes": ["The spectrum is that of independent particles, without local fields or spin–orbit coupling. The free electrons' damping isn't calculated, but taken as 0.1 eV. The transitions between bands are smeared by 0.1 eV, and their lifetimes, which would smooth peaks and dips, are left out.", "A reflectance is a flat surface's at normal incidence, and the colour is that of its mirror reflection in daylight. They and ε are means over polarisations. The film is free-standing and has that mean ε, and the sunlight is AM1.5G. The sphere is far smaller than the wavelength, and a value for a range is a mean over photon energy.", "The lowest plasmon is taken as the first energy at which ε₁ rises through zero with an ε₂ under 2, or under 5 if that zero is sharp. The strongest peak of energy loss can lie far higher. Over 8 eV ε₁ often grazes zero, so the plasmon can be many eV wide, and another zero could have counted. Its energy hasn't been tested against measurement."], "values": {"unscreened_plasma_energy_of_free_electrons_eV": 2.83, "least_unscreened_plasma_energy_over_polarisations_eV": 1.69, "polarisation_of_plasmon_and_onset": "along c", "lowest_plasmon_eV": 12.62, "interband_onset_eV": null, "reflectance_percent": {"450 nm": 43, "550 nm": 56, "633 nm": 60, "650 nm": 59}, "permittivity_at_633_nm": {"ε1": -2.6, "ε2": 22}, "interband_ε2": {"0.5 eV": 69, "0.75 eV": 50, "1 eV": 41, "1.25 eV": 34, "1.5 eV": 26, "2 eV": 21, "3 eV": 11, "5 eV": 8.8}, "plasmonic_quality_−ε1/ε2_at_633_nm": 0.12, "colour_CIELAB": {"L*": 80, "a*": -1, "b*": 12, "C*": 12}, "sunlight_absorbed_by_an_opaque_piece_percent": 43, "daylight_through_a_10_nm_film_percent": 27, "width_of_hyperbolic_range_eV": 0.0, "absorption_of_a_small_sphere_in_water_um2_per_um3": {"400 to 700 nm": 18, "700 to 1350 nm": 4.5}, "mean_interband_ε2_from_800_to_2500_nm": 41}, "structure": {"cell": {"a": 9.715, "c": 3.497}, "sites": [["Y", "4g", 0.1731, 0.6731, 0], ["Rh", "2c", 0, 0.5, 0.5], ["Rh", "8j", 0.0667, 0.2057, 0.5], ["Zn", "2a", 0, 0, 0], ["Ge", "4g", 0.3734, 0.8734, 0]], "relaxed_in": "r²SCAN", "starting_structure": "a calculated one from the Alexandria database"}, "ground_state": {"method": "r²SCAN", "program": "dft", "energy_above_hull_meV_per_atom": 40, "magnetic_order": "none"}, "notes_on_the_results": {"notes": ["The free electrons' plasma energy is 2.83 eV (1.7 across c and 4.3 along c). The plasmon is given for light polarised along c, where the crystal conducts best. That polarisation's ε₁ first rises through zero at 0.95 eV, but with an ε₂ of 51 that is too damped to count as a plasmon. The lowest zero that is sharp, or has little loss, is the plasmon at 12.62 eV.", "Up to 8 eV, the mean ε₂ of the transitions between bands has a local peak of 78 at 0.4 eV. For light polarised along c, the ε₂ of the transitions between bands is already over 1 at 0.3 eV, the lowest energy that is looked at, so no onset is given. A clear window, in which it stays under 1 just above the plasmon, is looked for only where the plasmon lies under 5 eV.", "At 633 nm, by axis, ε is 2.9 + 24i across c and −14 + 17i along c. Depending on the polarisation, it reflects 54% across c and 70% along c, a contrast of 15 points by the unrounded values.", "The absorption of a small sphere of it in water has no strong, clear peak between 0.5 and 5 eV, but rises to 55 μm² per μm³ by 5 eV. The sphere's plasmon needs ε₁ near −3.5 and a small ε₂.", "From 1.05 eV to 2.05 eV, ε₁ is negative for one polarisation and positive for another, and that is the widest of several such stretches. But to count as hyperbolic it has to be larger in size than ε₂ in both, and no such range is 0.05 eV wide. Within that stretch it comes nearest at 1.28 eV, where ε is 7.3 + 28i across c and −22 + 43i along c."]}, "run_times": {"this_property": ["r²SCAN single point with independent-particle optics (20 atoms, 224 k-points, 112-point k-mesh for the optics, 318 bands, k·p interpolation between the k-points): 7.8 min on 4 vCPUs (Intel Xeon)."]}}